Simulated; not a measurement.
{"material": "amorphous P₂Si₂O₉ on Ge₇Sn", "family": "amorphous insulators on silicon, germanium and other cubic channels", "design": {"channel": "Ge7Sn", "host": "Si", "guest": "P", "share": 0.5, "nitrogen": 0}, "what": "one periodic stack of amorphous P₂Si₂O₉ and Ge₇Sn(001), with two interfaces", "formula": "Sn12Ge76O115P22Si22", "method": "A stack is periodic, with two abrupt interfaces on Ge₇Sn(001), and has no native oxide, interlayer, hydrogen or fixed charge. The insulator has just enough extra anions to take the electrons of the faces' cut bonds. The channel is an unstrained, ordered cell of eight atoms, and not a random alloy. The insulator was melted and quenched between the faces by the learned potential PET-MAD, with every mass set to 25 u, under restraints that keep the channel whole, its back bonds free of anions, the anions apart and the film unpolarised. Then r²SCAN relaxed it for up to about eight steps at one k-point, with the channel's inner planes held, and lined up the two sides by the potentials at their atoms. The insulator's edges are medians over 6 cells of the glass alone, which PET-MAD quenched and r²SCAN relaxed. They are from PBE0 with 1/ε∞ of exact exchange, in one snapshot of PET-MAD's zero-point and 300 K vibrations. The channel's edges are HSE06's at r²SCAN's lattice, with the valence edge raised as spin–orbit coupling raises r²SCAN's. The code is our DFT code, but for the channel's lattice and spin–orbit shift and the glass's ε∞, which are VASP's.", "check_against_measurements": {"summary": "This method failed its check, against internal photoemission from one group on 12 channels and photoemission from seven groups on silicon. Between channels, a change in the insulator's conduction edge over the channel's valence edge was 0.68 eV off (root mean square), where 0.5 was allowed and predicting no change gives 0.70. A change of insulator was 0.69 eV off for electrons, against 0.64, and 0.87 for holes, against 0.92. Without silica, both were about twice as far off as predicting no change. Against internal photoemission, the conduction edges of insulators other than silica lay 0.5 eV too low on silicon, on average, and 0.5 eV too high on germanium. Barriers for holes were 0.7 eV too high on average, and Al₂O₃'s and HfO₂'s on silicon 0.9 to 2.3 eV too high. Nine of the alloy channels weren't compared, SiGe among them. The channel's gap, which the barrier for electrons subtracts, is unchecked, as are the density, the permittivity and the bonds.", "properties": {}}, "caveats": ["The potential feels no long-range field, and it sets where the ions near the interface end up, and so the interface's dipole. Melting eight pairs again in r²SCAN moved their mean barriers by up to 0.7 eV, and the standard errors leave that out.", "A stack has a gap if r²SCAN gives it over 0.3 eV at its one k-point. The others are averaged in, and the mean is unsound if they are the majority.", "By our own rule, a cell is partly crystallised if its cations' strongest Bragg peak is over half a perfect crystal's. Glassy ones have 0.15 to 0.4 of it, and some lie between.", "The hybrid's gaps of these glasses can miss those of real films by about 2 eV either way. Silica's is 9.9 eV against a measured 8.9 (Afanas'ev and Stesmans, 2000)."], "caution": "Some of these results are doubtful; see the notes after them.", "this_stack": {"electron_barrier_ev": 4.534, "hole_barrier_ev": 4.653, "r2scan_gap_at_one_k_point_ev": 0.586}, "mean_of_all_stacks": {"electron_barrier_ev": null, "hole_barrier_ev": null, "percent_with_a_gap": 40.0}, "partly_crystallised": false, "strongest_bragg_peak_of_the_cations": 0.192, "mean_atom_of_the_channel_faces": {"bonds_to_insulator_anions": 2.125, "bonds_to_insulator_cations": 0.0, "bonds_along_the_face": 0.0, "share_with_under_four_bonds": 0.188}, "largest_force_left_ev_angstrom": 0.388, "quench_ps": 13.8, "structure_from_learned_potential": {"lattice_angstrom": [[11.592, 0.0, 0.0], [0.0, 11.592, 0.0], [0.0, 0.0, 36.924]], "sites_fractional": [["Ge", 0.0094, 0.9763, 0.3817], ["Ge", 0.2867, 0.3111, 0.3992], ["Ge", 0.9858, 0.4146, 0.3997], ["Ge", 0.2555, 0.767, 0.3871], ["Ge", 0.4647, 0.9622, 0.4144], ["Ge", 0.7507, 0.2797, 0.3857], ["Ge", 0.5114, 0.4807, 0.3887], ["Ge", 0.7796, 0.847, 0.4119], ["Ge", 0.1322, 0.37, 0.35], ["Sn", 0.3828, 0.1177, 0.3614], ["Ge", 0.1321, 0.867, 0.3439], ["Sn", 0.3829, 0.623, 0.3533], ["Ge", 0.6311, 0.3845, 0.3443], ["Sn", 0.8711, 0.1229, 0.3517], ["Ge", 0.612, 0.8924, 0.3596], ["Sn", 0.8801, 0.6226, 0.3645], ["Ge", 0.003, 0.2508, 0.3122], ["Ge", 0.2558, 0.0048, 0.3134], ["Ge", 0.9951, 0.741, 0.3138], ["Ge", 0.2489, 0.5004, 0.3126], ["Ge", 0.4994, 0.2482, 0.3145], ["Ge", 0.7392, 0.9933, 0.3139], ["Ge", 0.5111, 0.757, 0.3151], ["Ge", 0.7622, 0.5118, 0.313], ["Ge", 0.125, 0.125, 0.276], ["Ge", 0.375, 0.375, 0.276], ["Ge", 0.125, 0.625, 0.276], ["Ge", 0.375, 0.875, 0.276], ["Ge", 0.625, 0.125, 0.276], ["Ge", 0.875, 0.375, 0.276], ["Ge", 0.625, 0.625, 0.276], ["Ge", 0.875, 0.875, 0.276], ["Ge", 0.0041, 0.9959, 0.2381], ["Ge", 0.2459, 0.2541, 0.2381], ["Ge", 0.0041, 0.4959, 0.2381], ["Ge", 0.2459, 0.7541, 0.2381], ["Ge", 0.5041, 0.9959, 0.2381], ["Ge", 0.7459, 0.2541, 0.2381], ["Ge", 0.5041, 0.4959, 0.2381], ["Ge", 0.7459, 0.7541, 0.2381], ["Ge", 0.125, 0.375, 0.1975], ["Sn", 0.375, 0.125, 0.1975], ["Ge", 0.125, 0.875, 0.1975], ["Sn", 0.375, 0.625, 0.1975], ["Ge", 0.625, 0.375, 0.1975], ["Sn", 0.875, 0.125, 0.1975], ["Ge", 0.625, 0.875, 0.1975], ["Sn", 0.875, 0.625, 0.1975], ["Ge", 0.0041, 0.2541, 0.157], ["Ge", 0.2459, 0.9959, 0.157], ["Ge", 0.0041, 0.7541, 0.157], ["Ge", 0.2459, 0.4959, 0.157], ["Ge", 0.5041, 0.2541, 0.157], ["Ge", 0.7459, 0.9959, 0.157], ["Ge", 0.5041, 0.7541, 0.157], ["Ge", 0.7459, 0.4959, 0.157], ["Ge", 0.125, 0.125, 0.119], ["Ge", 0.375, 0.375, 0.119], ["Ge", 0.125, 0.625, 0.119], ["Ge", 0.375, 0.875, 0.119], ["Ge", 0.625, 0.125, 0.119], ["Ge", 0.875, 0.375, 0.119], ["Ge", 0.625, 0.625, 0.119], ["Ge", 0.875, 0.875, 0.119], ["Ge", 0.0042, 0.9975, 0.079], ["Ge", 0.2487, 0.2511, 0.0818], ["Ge", 0.0063, 0.4956, 0.0796], ["Ge", 0.2434, 0.7474, 0.0778], ["Ge", 0.5025, 0.0034, 0.0785], ["Ge", 0.7511, 0.2506, 0.0789], ["Ge", 0.5091, 0.4965, 0.0813], ["Ge", 0.7414, 0.7555, 0.08], ["Ge", 0.0952, 0.3323, 0.0437], ["Sn", 0.3923, 0.1529, 0.0362], ["Ge", 0.1253, 0.8763, 0.0378], ["Sn", 0.3831, 0.6159, 0.0357], ["Ge", 0.6205, 0.3671, 0.0411], ["Sn", 0.892, 0.1357, 0.0328], ["Ge", 0.618, 0.876, 0.0376], ["Sn", 0.8784, 0.6335, 0.0397], ["Ge", 0.0402, 0.1616, 0.9766], ["Ge", 0.2601, 0.0023, 0.0022], ["Ge", 0.98, 0.7788, 0.9949], ["Ge", 0.2101, 0.4197, 0.9899], ["Ge", 0.473, 0.3293, 0.9919], ["Ge", 0.7682, 0.971, 0.9967], ["Ge", 0.4568, 0.7963, 0.9955], ["Ge", 0.7438, 0.4955, 0.0037], ["O", 0.9039, 0.569, 0.6866], ["O", 0.8675, 0.5616, 0.5571], ["O", 0.0423, 0.5126, 0.4355], ["O", 0.1083, 0.1535, 0.4756], ["P", 0.9549, 0.3222, 0.627], ["P", 0.4072, 0.0996, 0.7813], ["O", 0.773, 0.1198, 0.9047], ["O", 0.5621, 0.63, 0.7837], ["P", 0.8504, 0.1905, 0.9319], ["O", 0.6528, 0.3609, 0.4736], ["O", 0.9125, 0.6517, 0.4937], ["O", 0.3532, 0.8971, 0.9788], ["O", 0.8817, 0.3101, 0.9141], ["O", 0.028, 0.7141, 0.9532], ["O", 0.5639, 0.9135, 0.579], ["Si", 0.2261, 0.2257, 0.4817], ["O", 0.8062, 0.7548, 0.7244], ["O", 0.7554, 0.4065, 0.6807], ["Si", 0.526, 0.2418, 0.8924], ["O", 0.6452, 0.22, 0.4213], ["O", 0.9569, 0.5914, 0.7631], ["O", 0.3444, 0.8619, 0.4118], ["O", 0.3076, 0.7253, 0.7796], ["Si", 0.94, 0.4004, 0.9448], ["O", 0.9913, 0.8399, 0.6035], ["Si", 0.8204, 0.1079, 0.6072], ["O", 0.7801, 0.3585, 0.554], ["Si", 0.1943, 0.4792, 0.5109], ["O", 0.6146, 0.8516, 0.7188], ["O", 0.8868, 0.7749, 0.6595], ["P", 0.1682, 0.5573, 0.4352], ["O", 0.9156, 0.4089, 0.7307], ["O", 0.7578, 0.5255, 0.7553], ["O", 0.0068, 0.511, 0.9275], ["O", 0.5344, 0.1568, 0.7814], ["O", 0.6813, 0.021, 0.8203], ["O", 0.7599, 0.8222, 0.602], ["O", 0.7243, 0.5643, 0.4824], ["O", 0.0992, 0.0615, 0.4109], ["O", 0.5122, 0.7305, 0.9534], ["O", 0.5996, 0.5847, 0.9122], ["O", 0.0538, 0.2867, 0.4191], ["Si", 0.8237, 0.6856, 0.6865], ["O", 0.2913, 0.5351, 0.7447], ["Si", 0.6149, 0.0327, 0.5648], ["O", 0.5691, 0.6961, 0.5977], ["O", 0.8385, 0.3795, 0.4105], ["O", 0.5601, 0.428, 0.7864], ["O", 0.9056, 0.1332, 0.4391], ["O", 0.3908, 0.2696, 0.9001], ["O", 0.5912, 0.8676, 0.6471], ["O", 0.2264, 0.3944, 0.8769], ["Si", 0.87, 0.8604, 0.6265], ["O", 0.719, 0.9964, 0.5354], ["O", 0.3078, 0.1746, 0.7796], ["P", 0.3076, 0.3776, 0.9061], ["O", 0.3574, 0.4624, 0.0047], ["O", 0.4399, 0.0257, 0.8169], ["O", 0.8701, 0.915, 0.8219], ["P", 0.8079, 0.4571, 0.5771], ["O", 0.0608, 0.2855, 0.6098], ["O", 0.1752, 0.0919, 0.9707], ["O", 0.728, 0.7686, 0.5076], ["O", 0.4941, 0.4983, 0.5742], ["O", 0.7931, 0.2083, 0.9677], ["O", 0.5711, 0.5233, 0.7179], ["Si", 0.6183, 0.5246, 0.7589], ["P", 0.6341, 0.2362, 0.4621], ["O", 0.9026, 0.8818, 0.5448], ["O", 0.854, 0.2295, 0.6251], ["P", 0.0269, 0.8454, 0.5634], ["O", 0.6806, 0.999, 0.9558], ["O", 0.2721, 0.8572, 0.7278], ["O", 0.2854, 0.2485, 0.443], ["O", 0.5876, 0.3726, 0.8958], ["P", 0.2231, 0.8272, 0.7672], ["Si", 0.45, 0.1929, 0.5167], ["O", 0.0705, 0.515, 0.5272], ["O", 0.6846, 0.1045, 0.5957], ["O", 0.4207, 0.9271, 0.6873], ["Si", 0.4998, 0.5333, 0.8096], ["O", 0.7466, 0.9648, 0.4442], ["O", 0.7265, 0.1619, 0.4809], ["P", 0.3313, 0.9767, 0.7157], ["Si", 0.8156, 0.065, 0.4637], ["O", 0.8901, 0.4129, 0.7998], ["O", 0.5202, 0.1047, 0.5423], ["O", 0.17, 0.6817, 0.4206], ["O", 0.5736, 0.1591, 0.9245], ["O", 0.6987, 0.65, 0.671], ["O", 0.5367, 0.5231, 0.6446], ["O", 0.5692, 0.528, 0.4313], ["P", 0.098, 0.6056, 0.941], ["O", 0.6137, 0.9746, 0.89], ["O", 0.8842, 0.8871, 0.979], ["O", 0.4515, 0.3204, 0.533], ["Si", 0.6075, 0.4965, 0.4716], ["P", 0.7455, 0.8795, 0.7273], ["O", 0.4068, 0.4845, 0.9073], ["O", 0.3608, 0.5446, 0.8106], ["O", 0.1431, 0.5548, 0.9789], ["Si", 0.0438, 0.1598, 0.4367], ["O", 0.8612, 0.9995, 0.6306], ["O", 0.5579, 0.1917, 0.8534], ["O", 0.5341, 0.5285, 0.8528], ["O", 0.707, 0.517, 0.5967], ["P", 0.7832, 0.687, 0.4831], ["O", 0.3202, 0.1565, 0.5065], ["O", 0.5075, 0.5122, 0.5013], ["Si", 0.6201, 0.821, 0.6075], ["O", 0.8971, 0.4336, 0.6086], ["P", 0.8805, 0.481, 0.7674], ["O", 0.256, 0.0637, 0.7009], ["P", 0.8724, 0.4365, 0.6916], ["O", 0.2188, 0.9247, 0.7915], ["Si", 0.5268, 0.8376, 0.6851], ["O", 0.4333, 0.3541, 0.3993], ["O", 0.0348, 0.7182, 0.5504], ["O", 0.4854, 0.7048, 0.6835], ["O", 0.5166, 0.1946, 0.4762], ["O", 0.1079, 0.7604, 0.7579], ["Si", 0.5719, 0.5948, 0.681], ["O", 0.6178, 0.5602, 0.9793], ["O", 0.9656, 0.3665, 0.6673], ["P", 0.8507, 0.0015, 0.5375], ["O", 0.2466, 0.4783, 0.4133], ["P", 0.6244, 0.6577, 0.9501], ["O", 0.8971, 0.7946, 0.878], ["O", 0.4159, 0.008, 0.7483], ["O", 0.3071, 0.5017, 0.5352], ["P", 0.8727, 0.7792, 0.8395], ["O", 0.8871, 0.0897, 0.5663], ["O", 0.1199, 0.9198, 0.5518], ["O", 0.1889, 0.6265, 0.9147], ["P", 0.795, 0.9925, 0.7978], ["O", 0.2665, 0.3685, 0.9454], ["O", 0.8936, 0.0333, 0.4997], ["O", 0.7785, 0.7123, 0.8227], ["O", 0.7341, 0.7175, 0.9473], ["P", 0.2773, 0.5892, 0.78], ["O", 0.795, 0.9639, 0.7025], ["O", 0.9935, 0.7381, 0.8196], ["O", 0.9644, 0.1203, 0.9348], ["P", 0.5308, 0.4926, 0.8924], ["Si", 0.5742, 0.5583, 0.6043], ["O", 0.9307, 0.8734, 0.4078], ["O", 0.79, 0.7221, 0.4426], ["Si", 0.565, 0.0956, 0.8213], ["O", 0.7405, 0.9007, 0.7686], ["O", 0.8471, 0.092, 0.7807], ["Si", 0.4405, 0.4594, 0.5365], ["O", 0.2109, 0.5631, 0.475], ["O", 0.8324, 0.4464, 0.9678], ["O", 0.0383, 0.3198, 0.9647], ["Si", 0.9704, 0.6088, 0.5317], ["P", 0.6575, 0.0499, 0.9182], ["O", 0.1908, 0.3464, 0.5002], ["Si", 0.0466, 0.6696, 0.7869], ["O", 0.1553, 0.5854, 0.7983]]}, "structure_after_r2scan": {"lattice_angstrom": [[11.592, 0.0, 0.0], [0.0, 11.592, 0.0], [0.0, 0.0, 36.924]], "sites_fractional": [["Ge", 0.0095, 0.9862, 0.3865], ["Ge", 0.3, 0.2754, 0.3978], ["Ge", 0.9895, 0.4196, 0.4045], ["Ge", 0.2519, 0.7759, 0.3904], ["Ge", 0.4706, 0.9588, 0.4147], ["Ge", 0.753, 0.2841, 0.3879], ["Ge", 0.5022, 0.4778, 0.3918], ["Ge", 0.7933, 0.8443, 0.4149], ["Ge", 0.135, 0.3672, 0.3552], ["Sn", 0.3993, 0.1053, 0.3585], ["Ge", 0.1296, 0.8758, 0.3469], ["Sn", 0.3747, 0.6242, 0.3573], ["Ge", 0.6278, 0.3869, 0.3471], ["Sn", 0.8693, 0.1233, 0.3534], ["Ge", 0.6028, 0.8946, 0.3578], ["Sn", 0.8797, 0.6272, 0.3646], ["Ge", 0.0058, 0.2537, 0.3141], ["Ge", 0.2551, 0.0053, 0.3132], ["Ge", 0.9968, 0.745, 0.3146], ["Ge", 0.246, 0.4979, 0.3146], ["Ge", 0.5026, 0.2504, 0.314], ["Ge", 0.7379, 0.9925, 0.3143], ["Ge", 0.5063, 0.7529, 0.3155], ["Ge", 0.7598, 0.5132, 0.3138], ["Ge", 0.125, 0.125, 0.276], ["Ge", 0.375, 0.375, 0.276], ["Ge", 0.125, 0.625, 0.276], ["Ge", 0.375, 0.875, 0.276], ["Ge", 0.625, 0.125, 0.276], ["Ge", 0.875, 0.375, 0.276], ["Ge", 0.625, 0.625, 0.276], ["Ge", 0.875, 0.875, 0.276], ["Ge", 0.0041, 0.9959, 0.2381], ["Ge", 0.2459, 0.2541, 0.2381], ["Ge", 0.0041, 0.4959, 0.2381], ["Ge", 0.2459, 0.7541, 0.2381], ["Ge", 0.5041, 0.9959, 0.2381], ["Ge", 0.7459, 0.2541, 0.2381], ["Ge", 0.5041, 0.4959, 0.2381], ["Ge", 0.7459, 0.7541, 0.2381], ["Ge", 0.125, 0.375, 0.1975], ["Sn", 0.375, 0.125, 0.1975], ["Ge", 0.125, 0.875, 0.1975], ["Sn", 0.375, 0.625, 0.1975], ["Ge", 0.625, 0.375, 0.1975], ["Sn", 0.875, 0.125, 0.1975], ["Ge", 0.625, 0.875, 0.1975], ["Sn", 0.875, 0.625, 0.1975], ["Ge", 0.0041, 0.2541, 0.157], ["Ge", 0.2459, 0.9959, 0.157], ["Ge", 0.0041, 0.7541, 0.157], ["Ge", 0.2459, 0.4959, 0.157], ["Ge", 0.5041, 0.2541, 0.157], ["Ge", 0.7459, 0.9959, 0.157], ["Ge", 0.5041, 0.7541, 0.157], ["Ge", 0.7459, 0.4959, 0.157], ["Ge", 0.125, 0.125, 0.119], ["Ge", 0.375, 0.375, 0.119], ["Ge", 0.125, 0.625, 0.119], ["Ge", 0.375, 0.875, 0.119], ["Ge", 0.625, 0.125, 0.119], ["Ge", 0.875, 0.375, 0.119], ["Ge", 0.625, 0.625, 0.119], ["Ge", 0.875, 0.875, 0.119], ["Ge", 0.0049, 0.9946, 0.0802], ["Ge", 0.2471, 0.2509, 0.0825], ["Ge", 0.004, 0.4979, 0.0806], ["Ge", 0.2431, 0.7462, 0.0791], ["Ge", 0.5025, 0.0032, 0.0798], ["Ge", 0.7518, 0.2485, 0.0798], ["Ge", 0.5108, 0.4948, 0.0823], ["Ge", 0.7398, 0.7559, 0.0806], ["Ge", 0.0855, 0.3291, 0.0476], ["Sn", 0.389, 0.1487, 0.0381], ["Ge", 0.1224, 0.8711, 0.0393], ["Sn", 0.3794, 0.6116, 0.0386], ["Ge", 0.6141, 0.3579, 0.0434], ["Sn", 0.8963, 0.1335, 0.0349], ["Ge", 0.6178, 0.8776, 0.0394], ["Sn", 0.8701, 0.6284, 0.0399], ["Ge", 0.0384, 0.1467, 0.977], ["Ge", 0.2585, 0.9959, 0.0055], ["Ge", 0.9726, 0.777, 0.9983], ["Ge", 0.1977, 0.4144, 0.9949], ["Ge", 0.4625, 0.3273, 0.9959], ["Ge", 0.7632, 0.9765, 0.9982], ["Ge", 0.4581, 0.7905, 0.0001], ["Ge", 0.7365, 0.4843, 0.0066], ["O", 0.8672, 0.5735, 0.698], ["O", 0.8752, 0.5543, 0.5646], ["O", 0.0337, 0.5323, 0.4373], ["O", 0.1053, 0.1582, 0.4817], ["P", 0.9294, 0.3402, 0.6355], ["P", 0.3925, 0.0797, 0.7975], ["O", 0.769, 0.1106, 0.9058], ["O", 0.5178, 0.6317, 0.7875], ["P", 0.8505, 0.1792, 0.9325], ["O", 0.6567, 0.3633, 0.4787], ["O", 0.9113, 0.6534, 0.5013], ["O", 0.3554, 0.8912, 0.9838], ["O", 0.8788, 0.3018, 0.9162], ["O", 0.0187, 0.7091, 0.9567], ["O", 0.5353, 0.9363, 0.589], ["Si", 0.225, 0.2304, 0.4835], ["O", 0.7622, 0.7557, 0.7347], ["O", 0.7205, 0.4102, 0.689], ["Si", 0.5243, 0.2501, 0.8986], ["O", 0.6455, 0.2275, 0.4251], ["O", 0.9125, 0.5833, 0.7759], ["O", 0.3444, 0.8685, 0.4151], ["O", 0.2505, 0.7384, 0.7987], ["Si", 0.9359, 0.3887, 0.9481], ["O", 0.949, 0.8154, 0.6134], ["Si", 0.8106, 0.1121, 0.6137], ["O", 0.745, 0.3757, 0.5642], ["Si", 0.1943, 0.4906, 0.5106], ["O", 0.5629, 0.8347, 0.7279], ["O", 0.8563, 0.7828, 0.672], ["P", 0.1598, 0.5793, 0.4358], ["O", 0.8748, 0.4081, 0.7403], ["O", 0.7126, 0.5236, 0.762], ["O", 0.9992, 0.504, 0.9327], ["O", 0.5208, 0.128, 0.7934], ["O", 0.6821, 0.0195, 0.8306], ["O", 0.7182, 0.8396, 0.6178], ["O", 0.7265, 0.5671, 0.4854], ["O", 0.098, 0.0777, 0.4144], ["O", 0.518, 0.7297, 0.9582], ["O", 0.5984, 0.5922, 0.9144], ["O", 0.0439, 0.2997, 0.4303], ["Si", 0.7879, 0.6905, 0.6963], ["O", 0.2525, 0.5636, 0.7556], ["Si", 0.6, 0.0453, 0.5723], ["O", 0.5325, 0.7154, 0.6064], ["O", 0.838, 0.3888, 0.4113], ["O", 0.5125, 0.4294, 0.7913], ["O", 0.9048, 0.1312, 0.446], ["O", 0.3904, 0.2747, 0.9082], ["O", 0.5287, 0.8798, 0.6572], ["O", 0.2325, 0.3993, 0.8809], ["Si", 0.8394, 0.8646, 0.6377], ["O", 0.7025, 0.9941, 0.5445], ["O", 0.298, 0.1608, 0.7986], ["P", 0.3057, 0.3825, 0.9121], ["O", 0.3434, 0.4561, 0.0112], ["O", 0.4304, 0.01, 0.8336], ["O", 0.8421, 0.8795, 0.8204], ["P", 0.7866, 0.4752, 0.5845], ["O", 0.0406, 0.3266, 0.6184], ["O", 0.1769, 0.0841, 0.9728], ["O", 0.726, 0.7685, 0.5123], ["O", 0.4894, 0.5169, 0.5749], ["O", 0.7951, 0.1923, 0.9686], ["O", 0.5321, 0.5202, 0.7216], ["Si", 0.5721, 0.5239, 0.7632], ["P", 0.6341, 0.2402, 0.4657], ["O", 0.8842, 0.8813, 0.5547], ["O", 0.847, 0.2321, 0.6324], ["P", 0.0025, 0.842, 0.576], ["O", 0.6711, 0.9884, 0.9555], ["O", 0.2044, 0.8681, 0.7468], ["O", 0.2787, 0.2319, 0.4435], ["O", 0.5844, 0.3813, 0.8994], ["P", 0.1608, 0.8367, 0.7866], ["Si", 0.4474, 0.2058, 0.5203], ["O", 0.0751, 0.5217, 0.5314], ["O", 0.6745, 0.1128, 0.6031], ["O", 0.3607, 0.9022, 0.7045], ["Si", 0.4612, 0.5375, 0.8154], ["O", 0.7457, 0.9614, 0.4475], ["O", 0.7211, 0.1599, 0.4848], ["P", 0.2891, 0.9694, 0.7339], ["Si", 0.8107, 0.0612, 0.4681], ["O", 0.8293, 0.4043, 0.8086], ["O", 0.5146, 0.1209, 0.5479], ["O", 0.1587, 0.7089, 0.4253], ["O", 0.5794, 0.1699, 0.9304], ["O", 0.6647, 0.6575, 0.6791], ["O", 0.5219, 0.5253, 0.6461], ["O", 0.5764, 0.5249, 0.4325], ["P", 0.089, 0.599, 0.9466], ["O", 0.5876, 0.9945, 0.8907], ["O", 0.8828, 0.891, 0.9835], ["O", 0.4509, 0.3336, 0.5363], ["Si", 0.6116, 0.4988, 0.4732], ["P", 0.6909, 0.8743, 0.7345], ["O", 0.4057, 0.4887, 0.9163], ["O", 0.3236, 0.5536, 0.8212], ["O", 0.1277, 0.5502, 0.9854], ["Si", 0.0403, 0.1675, 0.4426], ["O", 0.8517, 0.0045, 0.6381], ["O", 0.5526, 0.1959, 0.8601], ["O", 0.5101, 0.5323, 0.8572], ["O", 0.6962, 0.563, 0.5989], ["P", 0.7853, 0.6894, 0.4877], ["O", 0.3176, 0.169, 0.5109], ["O", 0.5098, 0.5206, 0.5022], ["Si", 0.5779, 0.8407, 0.6185], ["O", 0.8527, 0.4446, 0.621], ["P", 0.8307, 0.4758, 0.7767], ["O", 0.2339, 0.0723, 0.7205], ["P", 0.8365, 0.4402, 0.7007], ["O", 0.156, 0.9323, 0.8116], ["Si", 0.4732, 0.8283, 0.6941], ["O", 0.4247, 0.3582, 0.4084], ["O", 0.0262, 0.7224, 0.5587], ["O", 0.4441, 0.6943, 0.6871], ["O", 0.515, 0.203, 0.4802], ["O", 0.0482, 0.765, 0.7781], ["Si", 0.5401, 0.592, 0.6845], ["O", 0.6114, 0.5465, 0.9807], ["O", 0.9334, 0.3749, 0.6772], ["P", 0.8343, 0.9999, 0.5447], ["O", 0.2351, 0.5086, 0.412], ["P", 0.6259, 0.6518, 0.9545], ["O", 0.8039, 0.7967, 0.8834], ["O", 0.3799, 0.9811, 0.7665], ["O", 0.3066, 0.5145, 0.5352], ["P", 0.8121, 0.76, 0.8457], ["O", 0.8732, 0.0913, 0.5726], ["O", 0.0943, 0.9259, 0.5732], ["O", 0.1847, 0.6176, 0.9218], ["P", 0.7733, 0.9767, 0.8019], ["O", 0.2568, 0.3707, 0.9503], ["O", 0.8772, 0.0262, 0.5068], ["O", 0.7272, 0.6909, 0.8253], ["O", 0.7399, 0.7037, 0.9563], ["P", 0.2347, 0.6018, 0.7927], ["O", 0.7321, 0.957, 0.7077], ["O", 0.9396, 0.6999, 0.8389], ["O", 0.9649, 0.1103, 0.9342], ["P", 0.5234, 0.4997, 0.8969], ["Si", 0.5569, 0.5784, 0.6071], ["O", 0.9425, 0.8863, 0.4164], ["O", 0.8035, 0.7258, 0.4483], ["Si", 0.5572, 0.0789, 0.8353], ["O", 0.6848, 0.9068, 0.7752], ["O", 0.839, 0.0651, 0.7835], ["Si", 0.4394, 0.4725, 0.5371], ["O", 0.2023, 0.5793, 0.4762], ["O", 0.8299, 0.4285, 0.9729], ["O", 0.0354, 0.3079, 0.9672], ["Si", 0.9715, 0.6099, 0.5383], ["P", 0.6486, 0.0537, 0.9203], ["O", 0.1966, 0.3587, 0.4982], ["Si", 0.9979, 0.6564, 0.8026], ["O", 0.1137, 0.5783, 0.8103]]}, "definitions": "The barrier for holes is the channel's valence edge less the insulator's, and that for electrons is the insulator's conduction edge less the channel's. By our own rule, the glass's valence edge passes over one filled level for every 20 anions, which in oxides usually puts it 0.2 to 0.7 eV under the highest, and with nitrogen can put it further. Its conduction edge passes over up to as many empty levels that are spread over fewer than ten atoms.", "notes_on_the_results": {"caveats": ["The channel has next to no gap in this calculation, and any that the real one has would lower the barrier for electrons."], "why_null": "Most of this design's stacks have no gap, so charge can cross their interfaces and pin the line-up. The mean barriers are left null, as are those of each stack with no gap."}, "run_times": ["r²SCAN and HSE06 on the channel's crystal in our DFT code (8 atoms): 55 s on 16 vCPUs (Intel Xeon).", "melt, quench and vibrations of the glass with PET-MAD, 6 runs (117 atoms): 1,514 to 3,008 s each on 4 vCPUs (AMD EPYC, Intel Xeon).", "r²SCAN relaxation of the glass in our DFT code, 6 runs (117 atoms): 183 to 1,057 s each on 16 vCPUs (AMD EPYC).", "levels of the glass in our DFT code, once with HSE06 and twice with dielectric-dependent PBE0, 6 runs (117 atoms): 254 to 480 s each on 16 vCPUs (AMD EPYC).", "melt and quench of the insulator on the channel with PET-MAD, 10 runs (247 atoms): 591 to 1,438 s each on 16 vCPUs (AMD EPYC, Intel Xeon).", "r²SCAN relaxation of the stack in our DFT code, 10 runs (247 atoms): 266 to 717 s each on 16 vCPUs (AMD EPYC, Intel Xeon)."]}